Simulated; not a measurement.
{"formula": "K3Ca2WO6", "space_group": "C2/m", "property": "relaxed structure and formation energy", "method": {"name": "r²SCAN+U (U = 3 eV on W)", "program": "dft", "known_error": "On oxides and halides with a U in our tests, it missed measured formation enthalpies by 0.03 eV per atom and volumes by 1% on average. Its competing phases and elements may have used any of our builds. Put on one zero, their energies agreed within 0.13 meV per atom in nine of ten, but about one magnetic run in fifty ended in another state."}, "notes": ["A learned potential took the relaxation's first steps, and DFT finished it. No distortion of lower symmetry was looked for, except any that an order of spins or orbitals brings, so the crystal may be unstable against one.", "The values with spin–orbit coupling rest on a further run, with no atom moved and the spins started along c. All the others leave it out.", "The hull is built from a list of measured and predicted phases of these elements, in the same method. Most of those were relaxed by a learned potential and then loosely by DFT, which in a few left the potential's cell as it was.", "The energies of the metals with a U, and of O₂, F₂ and Cl₂, each have a shift that is fitted to measured formation enthalpies.", "A label such as K1 counts that element's sites, in the structure's order.", "The formation energy is relative to bcc K, fcc Ca, W's fitted energy and O₂'s fitted energy.", "Our list of phases has no other structure of this formula, so none was compared.", "Its gap is called direct or indirect in the zone of the magnetic cell, which is twice as large as the crystal's primitive cell and folds its bands.", "The formation energy isn't corrected for spin–orbit coupling.", "The gap in r²SCAN+U may be too narrow, but a U on Mo or W can also open a gap in a crystal that is really a metal.", "The magnetic orders were compared without spin–orbit coupling, which is strong on W, and can change which is lowest.", "r²SCAN+U can choose the wrong magnetic order, or give one to a crystal that really has none.", "A U can give moments to a compound with one d electron that really has none, as it does the metal SrVO₃, and VO₂, whose ions really pair."], "caution": "Some of these results are doubtful; see the notes after them.", "values": {"formation_energy_eV_per_atom": -2.441, "energy_above_hull_meV_per_atom": 51, "band_gap_eV": 1.76, "gap_is_direct": true, "least_direct_gap_eV": 1.76, "density_g_per_cm3": 4.44, "volume_Å3_per_atom": 14.86, "magnetic_order": "antiferromagnetic", "kind_of_order_is_decided_in_this_method": true, "net_moment_μB_per_formula_unit": 0.0, "band_gap_with_spin_orbit_eV": 1.74, "dimensions_of_bonding": 3, "is_polar": false, "nearest_neighbours_Å": {"W–O": 1.95, "Ca–O": 2.33, "K–O": 2.64}, "neighbours": {"K1": "6 O (4 at 2.64 and 2 at 2.98 Å)", "K2": "6 O (2 at 2.65, 2 at 2.69 and 2 at 2.86 Å)", "Ca": "6 O (2 at 2.33, 2 at 2.34 and 2 at 2.40 Å) [CaO₆ octahedron, angles 72 to 100°]", "W": "6 O (2 at 1.95 and 4 at 2.06 Å) [WO₆ octahedron]", "O1": "1 W at 1.95 Å, 2 Ca at 2.40 Å and 3 K (2 at 2.69 and 1 at 2.98 Å)", "O2": "1 W at 2.06 Å, 2 Ca at 2.33 and 2.34 Å and 3 K (1 at 2.64, 1 at 2.65 and 1 at 2.86 Å)"}, "shortest_distances_of_other_pairs_Å": {"K–K": 3.32, "Ca–Ca": 3.32, "Ca–W": 3.35, "K–Ca": 3.57, "K–W": 3.59}, "lowest_mixture_of_other_formulas": [{"formula": "K4WO5", "space_group": "P-1", "share_of_atoms": 0.556, "formation_energy_eV_per_atom": -2.104, "structure_is_from": "the Materials Project"}, {"formula": "CaO", "space_group": "Fm-3m", "share_of_atoms": 0.333, "formation_energy_eV_per_atom": -3.293, "structure_is_from": "the Materials Project"}, {"formula": "K2WO4", "space_group": "C2/m", "share_of_atoms": 0.097, "formation_energy_eV_per_atom": -2.314, "structure_is_from": "the Materials Project"}, {"formula": "W", "share_of_atoms": 0.014}], "energy_above_that_mixture_meV_per_atom": 51}, "structure": {"cell": {"a": 5.798, "b": 10.139, "c": 6.373, "beta": 107.84}, "sites": [["K", "2a", 0, 0, 0], ["K", "4g", 0, 0.3296, 0], ["Ca", "4h", 0, 0.1699, 0.5], ["W", "2d", 0, 0.5, 0.5], ["O", "4i", 0.2809, 0, 0.6781], ["O", "8j", 0.2109, 0.3525, 0.6865]], "relaxed_in": "r²SCAN+U (U = 3 eV on W)", "before_relaxation": {"source": "a calculated one from the Alexandria database", "space_group": "C2/m", "cell": {"a": 5.89, "b": 10.287, "c": 6.453, "beta": 107.81}, "sites": [["K", "2a", 0, 0, 0], ["K", "4g", 0, 0.3302, 0], ["Ca", "4h", 0, 0.1696, 0.5], ["W", "2d", 0, 0.5, 0.5], ["O", "4i", 0.2781, 0, 0.6795], ["O", "8j", 0.211, 0.3523, 0.6863]]}}, "notes_on_the_results": {"notes": ["Through its 6 O, Ca shares edges with 3 Ca and 3 W. Through its 6 O, W shares edges with 6 Ca. That count leaves out K.", "The lowest calculated mixture of competing phases rests on the fitted energy of W, with which that metal's compounds are usually off by 0.1 eV for each of its atoms, and seldom by over 0.3. Alloys and other metal-rich compounds of W are left out in r²SCAN+U, and one of them might lower the mixture.", "Occupations of the d shells' natural orbitals, out of 1 for each spin, with U = 3 eV on W: W, majority 0.98, 0.38, 0.35, 0.30 × 2 and minority 0.36, 0.35, 0.27 × 2, 0.22.", "The electrons with a U may settle in several states, and this is the lowest that a search found in this cell."]}, "run_times": {"relaxation_and_ground_state": ["The learned potential PET-MAD, first guess at the structure, which DFT may not use (12 atoms): 11 s on 4 vCPUs (AMD EPYC).", "r²SCAN+U single point, 12 runs: from 9 s (12 atoms, 40 k-points, light settings) to 29 s (24 atoms, 20 k-points, spin-polarised, light settings) on 4 vCPUs (Intel Xeon), summing to 4.3 min.", "r²SCAN+U single point, 4 runs (spin-polarised): from 12 s (24 atoms, 18 k-points, light settings) to 46 s (24 atoms, 120 k-points) on 16 vCPUs (Intel Xeon), summing to 99 s.", "r²SCAN+U search for the lowest filling of the orbitals, 2 runs (spin-polarised, light settings): 26 s (24 atoms, 9 k-points) and 2.0 min (12 atoms, 18 k-points) on 4 vCPUs (Intel Xeon).", "r²SCAN+U relaxation (12 atoms, 60 k-points, spin-polarised, 12 steps): 48 s on 16 vCPUs (Intel Xeon).", "r²SCAN+U single point with band energies, 4 runs (24 atoms, spin-polarised): from 20 s (24 k-points, bands at 12 k-points) to 61 s (120 k-points, bands at 81 k-points) on 16 vCPUs (Intel Xeon), summing to 2.5 min.", "r²SCAN+U+SOC single point with band energies (24 atoms, 24 k-points, bands at 12 k-points): 37 s on 16 vCPUs (Intel Xeon).", "Together these used 2.0 vCPU-hours."]}}